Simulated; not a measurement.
{"formula": "NaPuO3", "space_group": "Pnma", "property": "electric field gradients and quadrupole couplings", "method": {"name": "r²SCAN+U (U = 1 eV on Pu)", "program": "dft", "known_error": "In our tests on 74 crystals, none a known magnet or with a U, 83 quadrupole couplings lay typically 10% from the measured ones, but small ones can be far off, and in four salts with nearly degenerate d orbitals Fe's Mössbauer splittings were mostly 1.6 to 3 times too large."}, "notes": ["The gradients are for atoms at rest. Vzz is the tensor's principal value of largest size. A coupling is the size of eQVzz/h, for the isotope's tabulated quadrupole moment Q (Stone, IAEA, INDC(NDS)-0833, 2021). A site's number counts its element's sites in the structure's order.", "Spin–orbit coupling is left out, which can move the gradients at and beside Pu. In our tests it moved some heavy elements' by next to nothing, and Bi's in Bi₂Se₃ by over half.", "The gradients are those of the magnetic state, whose order, uneven filling of the orbitals or slight distortion can give a site a gradient or an asymmetry that the structure's symmetry forbids. Where it makes a site's atoms differ, the largest is given. An NQR line leaves out the hyperfine field of that order, which would split it.", "The remaining notes are on the crystal's structure and ground state.", "r²SCAN+U can choose the wrong magnetic order, or give one to a crystal that really has none."], "caution": "The crystal's structure or ground state is in some doubt; see the notes after the results.", "values": {"sites": {"Na": {"Vzz_1e21_V_per_m2": -0.74, "asymmetry": 0.14, "Vzz_axis": "at 43° to its shortest bond (to O)", "isotope": "23Na", "quadrupole_coupling_size_MHz": 1.86, "highest_NQR_line_MHz": 0.931}, "Pu": {"Vzz_1e21_V_per_m2": null}, "O1": {"Vzz_1e21_V_per_m2": 3.57, "asymmetry": 0.35, "isotope": "17O", "quadrupole_coupling_size_MHz": 2.21, "highest_NQR_line_MHz": 0.648}, "O2": {"Vzz_1e21_V_per_m2": 3.93, "asymmetry": 0.19, "isotope": "17O", "quadrupole_coupling_size_MHz": 2.43, "highest_NQR_line_MHz": 0.725}}}, "structure": {"cell": {"a": 5.85, "b": 8.197, "c": 5.723}, "sites": [["Na", "4c", 0.0383, 0.25, 0.4905], ["Pu", "4a", 0, 0, 0], ["O", "4c", 0.4579, 0.25, 0.601], ["O", "8d", 0.2066, 0.5554, 0.6931]], "relaxed_in": "r²SCAN+U (U = 1 eV on Pu)", "starting_structure": "a calculated one from the Open Quantum Materials Database"}, "ground_state": {"method": "r²SCAN+U", "program": "dft", "energy_above_hull_meV_per_atom": 70, "magnetic_order": "ferromagnetic"}, "notes_on_the_results": {"notes": ["In 10²¹ V/m², Vzz comes out as +11.1 (asymmetry 0.69) at Pu. That isn't given as a value, since the f shell may be partly filled, and this calculation can't be relied on for which of its orbitals are filled.", "Among the atoms of Na, Vzz lies along 2 different directions.", "The remaining notes are on the crystal's structure and ground state.", "The ground state's moments on plutonium are the spins alone, without the orbital moments that spin–orbit coupling brings. The real moments on plutonium, and their order, may be quite different, or they may vanish.", "The gap depends on the magnetic order: on the k-points of the final runs in r²SCAN+U, an order with opposed spins at +7.1 meV per Pu has a gap about 0.5 eV wider than the given order's.", "The electrons with a U may settle in several states, and this is the lowest that a search found in this cell."]}, "run_times": {"this_property": ["r²SCAN+U single point with electric field gradients (20 atoms, 192 k-points, spin-polarised): 2.1 min on 16 vCPUs (Intel Xeon)."]}}